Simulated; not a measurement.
{"material": "amorphous La₀.₈Si₀.₂O₁.₆ on Si", "family": "amorphous insulators on silicon, germanium and other cubic channels", "design": {"channel": "Si", "host": "La", "guest": "Si", "share": 0.2, "nitrogen": 0}, "what": "one cell of amorphous La₀.₈Si₀.₂O₁.₆", "formula": "La28O56Si7", "method": "Quenched from the melt with the learned potential PET-MAD, which also gave the vibrations, and relaxed with its cell in r²SCAN (our DFT code). The gap with vibrations is from one snapshot, so its difference from the gap at rest is noisy. A gap is at Γ. It passes over one filled level for every 20 anions, and up to as many empty ones that are spread over fewer than ten atoms. The optical permittivity is from r²SCAN in VASP.", "check_against_measurements": {"summary": "This method failed its check, against internal photoemission from one group on 12 channels and photoemission from seven groups on silicon. Between channels, a change in the insulator's conduction edge over the channel's valence edge was 0.68 eV off (root mean square), where 0.5 was allowed and predicting no change gives 0.70. A change of insulator was 0.69 eV off for electrons, against 0.64, and 0.87 for holes, against 0.92. Without silica, both were about twice as far off as predicting no change. Against internal photoemission, the conduction edges of insulators other than silica lay 0.5 eV too low on silicon, on average, and 0.5 eV too high on germanium. Barriers for holes were 0.7 eV too high on average, and Al₂O₃'s and HfO₂'s on silicon 0.9 to 2.3 eV too high. Nine of the alloy channels weren't compared, SiGe among them. The channel's gap, which the barrier for electrons subtracts, is unchecked, as are the density, the permittivity and the bonds.", "properties": {}}, "caveats": ["By our own rule, a cell is partly crystallised if its cations' strongest Bragg peak is over half a perfect crystal's. Glassy ones have 0.15 to 0.4 of it, and some lie between.", "The hybrid's gaps of these glasses can miss those of real films by about 2 eV either way. Silica's is 9.9 eV against a measured 8.9 (Afanas'ev and Stesmans, 2000)."], "quench_ps": 14.4, "partly_crystallised": true, "density_g_cm3": 5.534, "optical_permittivity_zz": 3.785, "gap_ev": {"r2scan": 4.076, "hse06": 5.096, "dielectric_dependent_pbe0": 5.961, "dielectric_dependent_pbe0_with_vibrations": 5.839}, "cations": {"La": {"anions_around": 6.643, "median_bond_angstrom": 2.465}, "Si": {"anions_around": 4.0, "median_bond_angstrom": 1.641}}, "largest_force_left_ev_angstrom": 0.053, "structure_from_learned_potential": {"lattice_angstrom": [[11.416, 0.0, 0.0], [0.0, 11.416, 0.0], [0.0, 0.0, 11.416]], "sites_fractional": [["La", 0.8066, 0.5647, 0.0608], ["La", 0.4608, 0.1503, 0.9735], ["O", 0.7856, 0.361, 0.9603], ["O", 0.15, 0.9346, 0.5574], ["La", 0.4324, 0.545, 0.0599], ["O", 0.6646, 0.1089, 0.669], ["Si", 0.5334, 0.1244, 0.7204], ["O", 0.1877, 0.7458, 0.433], ["La", 0.1176, 0.1877, 0.0154], ["Si", 0.2234, 0.8118, 0.5561], ["O", 0.274, 0.1613, 0.882], ["O", 0.5933, 0.6623, 0.1215], ["La", 0.497, 0.4757, 0.4901], ["Si", 0.3516, 0.1725, 0.5341], ["O", 0.8877, 0.941, 0.999], ["O", 0.4244, 0.7384, 0.9462], ["O", 0.6007, 0.615, 0.6889], ["La", 0.2904, 0.3571, 0.7802], ["O", 0.2392, 0.1987, 0.6195], ["O", 0.5007, 0.2533, 0.7733], ["Si", 0.0095, 0.8898, 0.9489], ["O", 0.8437, 0.3402, 0.4347], ["O", 0.281, 0.3908, 0.0995], ["O", 0.9639, 0.6404, 0.4429], ["O", 0.4902, 0.2019, 0.1829], ["O", 0.2617, 0.6616, 0.1419], ["O", 0.9204, 0.1156, 0.3423], ["O", 0.4436, 0.9658, 0.0601], ["O", 0.7621, 0.3805, 0.6891], ["O", 0.8466, 0.7296, 0.1793], ["La", 0.8446, 0.9823, 0.2015], ["La", 0.9267, 0.8401, 0.5345], ["Si", 0.7776, 0.2446, 0.0439], ["La", 0.682, 0.7282, 0.3046], ["O", 0.2105, 0.6005, 0.8658], ["La", 0.0259, 0.6635, 0.7896], ["O", 0.4328, 0.4883, 0.86], ["O", 0.1223, 0.3545, 0.8988], ["O", 0.6206, 0.0577, 0.419], ["Si", 0.704, 0.6952, 0.7516], ["O", 0.1504, 0.1825, 0.2176], ["La", 0.5953, 0.8331, 0.9942], ["La", 0.9383, 0.3596, 0.8017], ["O", 0.4162, 0.2912, 0.493], ["O", 0.0201, 0.4878, 0.6629], ["O", 0.5213, 0.027, 0.8222], ["O", 0.1206, 0.9804, 0.963], ["O", 0.7118, 0.2876, 0.1698], ["La", 0.966, 0.3131, 0.281], ["La", 0.1383, 0.0234, 0.3461], ["O", 0.9851, 0.8823, 0.3269], ["O", 0.6591, 0.9167, 0.1796], ["O", 0.5122, 0.8282, 0.372], ["O", 0.055, 0.7667, 0.0035], ["O", 0.706, 0.1423, 0.9767], ["O", 0.2727, 0.9048, 0.2392], ["O", 0.6607, 0.5695, 0.4272], ["La", 0.3027, 0.322, 0.2882], ["O", 0.3401, 0.5314, 0.3835], ["O", 0.9807, 0.1528, 0.827], ["La", 0.2728, 0.8449, 0.0407], ["La", 0.1318, 0.5173, 0.033], ["Si", 0.5697, 0.3203, 0.1678], ["La", 0.7829, 0.157, 0.4943], ["O", 0.3302, 0.5012, 0.632], ["O", 0.322, 0.1043, 0.4126], ["O", 0.7476, 0.8446, 0.4692], ["O", 0.5185, 0.4158, 0.2565], ["O", 0.8303, 0.6834, 0.6834], ["La", 0.3709, 0.6625, 0.7564], ["O", 0.7095, 0.6434, 0.8868], ["La", 0.8092, 0.0269, 0.8063], ["O", 0.4423, 0.09, 0.6134], ["La", 0.1577, 0.5293, 0.5113], ["O", 0.3635, 0.8171, 0.5757], ["O", 0.9025, 0.0311, 0.6212], ["O", 0.1314, 0.3844, 0.3769], ["O", 0.9069, 0.2052, 0.0892], ["La", 0.6231, 0.424, 0.825], ["La", 0.351, 0.7221, 0.3187], ["La", 0.5737, 0.9068, 0.5529], ["La", 0.0253, 0.6963, 0.2599], ["O", 0.9707, 0.506, 0.1728], ["La", 0.4892, 0.0103, 0.2693], ["O", 0.9501, 0.534, 0.9206], ["O", 0.9904, 0.8817, 0.8056], ["O", 0.5489, 0.3628, 0.0319], ["O", 0.6721, 0.835, 0.7606], ["La", 0.8239, 0.513, 0.5372], ["O", 0.1726, 0.724, 0.6554], ["La", 0.1264, 0.0563, 0.7335]]}, "structure_after_r2scan": {"lattice_angstrom": [[11.269, -0.233, -0.1], [-0.233, 11.299, -0.058], [-0.1, -0.058, 11.747]], "sites_fractional": [["La", 0.8243, 0.5877, 0.0465], ["La", 0.4592, 0.1403, 0.9662], ["O", 0.7875, 0.3628, 0.9578], ["O", 0.1632, 0.9385, 0.5491], ["La", 0.4402, 0.5458, 0.0578], ["O", 0.6692, 0.1099, 0.6685], ["Si", 0.5356, 0.1221, 0.7164], ["O", 0.1881, 0.7393, 0.4381], ["La", 0.1107, 0.1823, 0.0151], ["Si", 0.2284, 0.8129, 0.5555], ["O", 0.2565, 0.1246, 0.8885], ["O", 0.6168, 0.659, 0.1069], ["La", 0.4926, 0.4948, 0.519], ["Si", 0.3575, 0.1769, 0.5335], ["O", 0.8417, 0.9046, 0.9844], ["O", 0.4335, 0.7396, 0.9511], ["O", 0.5927, 0.6196, 0.6869], ["La", 0.2964, 0.3461, 0.7733], ["O", 0.2437, 0.1975, 0.6171], ["O", 0.501, 0.2504, 0.7709], ["Si", 0.9828, 0.8757, 0.9768], ["O", 0.8485, 0.3309, 0.4385], ["O", 0.2786, 0.398, 0.1043], ["O", 0.9594, 0.6322, 0.44], ["O", 0.483, 0.2029, 0.1758], ["O", 0.267, 0.6644, 0.1399], ["O", 0.9225, 0.1112, 0.3388], ["O", 0.4472, 0.9624, 0.058], ["O", 0.7574, 0.3885, 0.6956], ["O", 0.8514, 0.7324, 0.1957], ["La", 0.8599, 0.9722, 0.1987], ["La", 0.9338, 0.8356, 0.5216], ["Si", 0.7741, 0.2456, 0.039], ["La", 0.6803, 0.7201, 0.3024], ["O", 0.2064, 0.6567, 0.8859], ["La", 0.0215, 0.6747, 0.7891], ["O", 0.4245, 0.4914, 0.8611], ["O", 0.1357, 0.3544, 0.8899], ["O", 0.6166, 0.0612, 0.4213], ["Si", 0.7051, 0.7007, 0.7431], ["O", 0.1478, 0.1918, 0.2142], ["La", 0.6093, 0.8393, 0.9975], ["La", 0.9389, 0.3578, 0.7988], ["O", 0.4258, 0.3019, 0.5084], ["O", 0.0147, 0.4905, 0.6618], ["O", 0.5195, 0.0235, 0.814], ["O", 0.0605, 0.9652, 0.063], ["O", 0.7082, 0.2912, 0.1592], ["La", 0.9633, 0.3128, 0.2778], ["La", 0.1488, 0.026, 0.3316], ["O", 0.997, 0.878, 0.3314], ["O", 0.6648, 0.9171, 0.1836], ["O", 0.5139, 0.8248, 0.367], ["O", 0.01, 0.7403, 0.0111], ["O", 0.6994, 0.1402, 0.971], ["O", 0.283, 0.9039, 0.2369], ["O", 0.6574, 0.5718, 0.4363], ["La", 0.3067, 0.3338, 0.2871], ["O", 0.3438, 0.5324, 0.3958], ["O", 0.9785, 0.1503, 0.8342], ["La", 0.2712, 0.8394, 0.0375], ["La", 0.1362, 0.5193, 0.0244], ["Si", 0.5654, 0.3225, 0.1531], ["La", 0.792, 0.1431, 0.4912], ["O", 0.3151, 0.5055, 0.6469], ["O", 0.326, 0.119, 0.4088], ["O", 0.753, 0.8548, 0.4572], ["O", 0.5184, 0.4285, 0.2294], ["O", 0.8295, 0.6915, 0.6721], ["La", 0.3685, 0.6716, 0.7671], ["O", 0.721, 0.6469, 0.8721], ["La", 0.8053, 0.0241, 0.8068], ["O", 0.4445, 0.0884, 0.6076], ["La", 0.1528, 0.5272, 0.5161], ["O", 0.3711, 0.8099, 0.5749], ["O", 0.9176, 0.0204, 0.6301], ["O", 0.1285, 0.3929, 0.3715], ["O", 0.9022, 0.2031, 0.0874], ["La", 0.6248, 0.428, 0.8298], ["La", 0.3466, 0.7208, 0.3201], ["La", 0.5756, 0.9048, 0.5466], ["La", 0.0305, 0.6875, 0.2655], ["O", 0.9763, 0.5058, 0.1617], ["La", 0.4965, 0.0124, 0.2644], ["O", 0.9599, 0.5278, 0.9064], ["O", 0.0209, 0.8938, 0.843], ["O", 0.5429, 0.3542, 0.0181], ["O", 0.6751, 0.8405, 0.7506], ["La", 0.8222, 0.5057, 0.5387], ["O", 0.1682, 0.7339, 0.656], ["La", 0.1166, 0.0529, 0.7225]]}, "run_times": ["r²SCAN and HSE06 on the channel's crystal in our DFT code (8 atoms): 26 s on 16 vCPUs (Intel Xeon).", "melt, quench and vibrations of the glass with PET-MAD, 6 runs (91 atoms): 763 to 1,144 s each on 4 vCPUs (Intel Xeon).", "r²SCAN relaxation of the glass in our DFT code, 6 runs (91 atoms): 180 to 575 s each on 16 vCPUs (AMD EPYC, Intel Xeon).", "levels of the glass in our DFT code, once with HSE06 and twice with dielectric-dependent PBE0, 6 runs (91 atoms): 192 to 446 s each on 16 vCPUs (AMD EPYC, Intel Xeon).", "melt and quench of the insulator on the channel with PET-MAD, 10 runs (208 atoms): 545 to 1,108 s each on 16 vCPUs (AMD EPYC, Intel Xeon).", "r²SCAN relaxation of the stack in our DFT code, 10 runs (208 atoms): 118 to 236 s each on 16 vCPUs (AMD EPYC, Intel Xeon)."]}